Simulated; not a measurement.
{"formula": "Ba6RhAu", "space_group": "P-31c", "property": "electric field gradients and quadrupole couplings", "method": {"name": "r²SCAN", "program": "dft", "known_error": "In our tests on 74 crystals, none a known magnet or with a U, 83 quadrupole couplings lay typically 10% from the measured ones, but small ones can be far off, and in four salts with nearly degenerate d orbitals Fe's Mössbauer splittings were mostly 1.6 to 3 times too large."}, "notes": ["Spin–orbit coupling is left out, which can move the gradients at and beside Au. In our tests it moved some heavy elements' by next to nothing, and Bi's in Bi₂Se₃ by over half.", "The gradients are those of the magnetic state, whose order, uneven filling of the orbitals or slight distortion can give a site a gradient or an asymmetry that the structure's symmetry forbids."], "caution": "Some of these results are doubtful; see the notes after them.", "structure": {"cell": {"a": 7.863, "c": 15.119}, "sites": [["Ba", "12i", 0.0046, 0.32, 0.1195], ["Rh", "2b", 0, 0, 0], ["Au", "2c", "1/3", "2/3", 0.25]], "relaxed_in": "r²SCAN", "starting_structure": "a calculated one from the Alexandria database"}, "values": {"sites": null}, "ground_state": {"method": "r²SCAN", "program": "dft", "energy_above_hull_meV_per_atom": 8, "magnetic_order": "ferromagnetic", "kind_of_order_is_decided_in_this_method": false}, "notes_on_the_results": {"notes": ["The gradients are for atoms at rest. Vzz is the tensor's principal value of largest size, in 10²¹ V/m², and η its asymmetry. C_Q is the size of eQVzz/h, for ¹⁹⁷Au, which has spin 3/2 and Q = +547 mb (Stone, IAEA, INDC(NDS)-0833, 2021). None is given as a value, since a gradient at Au didn't settle.", "The gradient at Au didn't settle, since its Vzz of about +0.03 changes by 0.20 on a coarser mesh of k-points.", "Vzz at other sites: Ba −6.68, Rh +0.64.", "At another element's site that isn't called unsure, a coarser mesh of k-points may change the gradient by up to a quarter, or by 0.04 × 10²¹ V/m² where it is small.", "The remaining notes are on the crystal's structure and ground state.", "The crystal lies 8 meV per atom above another structure of this formula, one from OQMD in space group C2/m.", "The magnetic order is undecided, since a rougher run with opposed spins, which are slight within the atomic spheres, ended near or below parallel spins and wasn't followed up. DFT often gives a metal weak moments that the real one lacks, so this one's may not be real."]}, "run_times": {"this_property": ["r²SCAN single point with electric field gradients, 2 runs (16 atoms, spin-polarised, 800 eV cutoff): 3.8 min (150 k-points) and 6.5 min (320 k-points) on 16 vCPUs (AMD EPYC)."]}}